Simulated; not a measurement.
{"formula": "C11H11ClN4O2", "space_group": "Cc", "property": "electric field gradients and quadrupole couplings", "method": {"name": "r²SCAN+rVV10", "program": "dft", "known_error": "In our tests on 74 crystals, 83 quadrupole couplings of various elements lay typically 10% from the measured ones, and within 25% four times in five, though small ones can be far off."}, "notes": ["The gradients are for atoms at rest. Vzz is the tensor's principal value of largest size. A coupling is the size of eQVzz/h, for the isotope's tabulated quadrupole moment Q (Stone, IAEA, INDC(NDS)-0833, 2021). A site's number counts its element's sites in the structure's order.", "Our tests had no ²H, and no ¹⁴N in a molecule. Where water or a CH₃, NH₃ or NH₄ group turns, a measured coupling is an average, and can be far smaller.", "The remaining notes are on the crystal's structure and ground state.", "In a crystal of molecules, the gap in r²SCAN+rVV10 was typically 35 to 45% narrower than by G₀W₀ in our tests."], "caution": "Some of these results are doubtful; see the notes after them.", "values": {"sites": {"C1": {"Vzz_1e21_V_per_m2": -2.88, "asymmetry": 0.34}, "C2": {"Vzz_1e21_V_per_m2": 2.13, "asymmetry": 0.35}, "C3": {"Vzz_1e21_V_per_m2": 1.8, "asymmetry": 0.51}, "C4": {"Vzz_1e21_V_per_m2": 3.08, "asymmetry": 0.09}, "C5": {"Vzz_1e21_V_per_m2": -3.69, "asymmetry": 0.72}, "C6": {"Vzz_1e21_V_per_m2": 1.98, "asymmetry": 0.28}, "C7": {"Vzz_1e21_V_per_m2": 3.48, "asymmetry": 0.12}, "C8": {"Vzz_1e21_V_per_m2": 2.67, "asymmetry": 0.25}, "C9": {"Vzz_1e21_V_per_m2": 3.53, "asymmetry": 0.61}, "C10": {"Vzz_1e21_V_per_m2": -2.24, "asymmetry": 0.71}, "C11": {"Vzz_1e21_V_per_m2": 2.51, "asymmetry": 0.35}, "H1": {"Vzz_1e21_V_per_m2": 2.92, "asymmetry": 0.05, "isotope": "2H", "quadrupole_coupling_size_MHz": 0.202, "highest_NQR_line_MHz": 0.154}, "H2": {"Vzz_1e21_V_per_m2": 2.88, "asymmetry": 0.04, "isotope": "2H", "quadrupole_coupling_size_MHz": 0.199, "highest_NQR_line_MHz": 0.152}, "H3": {"Vzz_1e21_V_per_m2": 2.99, "asymmetry": 0.09, "isotope": "2H", "quadrupole_coupling_size_MHz": 0.207, "highest_NQR_line_MHz": 0.159}, "H4": {"Vzz_1e21_V_per_m2": 2.76, "asymmetry": 0.08, "isotope": "2H", "quadrupole_coupling_size_MHz": 0.19, "highest_NQR_line_MHz": 0.147}, "H5": {"Vzz_1e21_V_per_m2": 2.61, "asymmetry": 0.05, "isotope": "2H", "quadrupole_coupling_size_MHz": 0.18, "highest_NQR_line_MHz": 0.137}, "H6": {"Vzz_1e21_V_per_m2": 2.76, "asymmetry": 0.06, "isotope": "2H", "quadrupole_coupling_size_MHz": 0.191, "highest_NQR_line_MHz": 0.146}, "H7": {"Vzz_1e21_V_per_m2": 2.64, "asymmetry": 0.05, "isotope": "2H", "quadrupole_coupling_size_MHz": 0.183, "highest_NQR_line_MHz": 0.139}, "H8": {"Vzz_1e21_V_per_m2": 2.67, "asymmetry": 0.08, "isotope": "2H", "quadrupole_coupling_size_MHz": 0.185, "highest_NQR_line_MHz": 0.142}, "H9": {"Vzz_1e21_V_per_m2": 3.39, "asymmetry": 0.11, "isotope": "2H", "quadrupole_coupling_size_MHz": 0.234, "highest_NQR_line_MHz": 0.182}, "H10": {"Vzz_1e21_V_per_m2": 3.01, "asymmetry": 0.2, "isotope": "2H", "quadrupole_coupling_size_MHz": 0.208, "highest_NQR_line_MHz": 0.166}, "H11": {"Vzz_1e21_V_per_m2": 2.84, "asymmetry": 0.07, "isotope": "2H", "quadrupole_coupling_size_MHz": 0.196, "highest_NQR_line_MHz": 0.15}, "O1": {"Vzz_1e21_V_per_m2": -14.3, "asymmetry": 0.22, "isotope": "17O", "quadrupole_coupling_size_MHz": 8.85, "highest_NQR_line_MHz": 2.63}, "O2": {"Vzz_1e21_V_per_m2": -13.8, "asymmetry": 0.5, "isotope": "17O", "quadrupole_coupling_size_MHz": 8.57, "highest_NQR_line_MHz": 2.46}, "N1": {"Vzz_1e21_V_per_m2": -9.65, "asymmetry": 0.04, "isotope": "14N", "quadrupole_coupling_size_MHz": 4.77, "highest_NQR_line_MHz": 3.63}, "N2": {"Vzz_1e21_V_per_m2": -6.51, "asymmetry": 0.28, "isotope": "14N", "quadrupole_coupling_size_MHz": 3.22, "highest_NQR_line_MHz": 2.64}, "N3": {"Vzz_1e21_V_per_m2": 6.37, "asymmetry": 0.98, "isotope": "14N", "quadrupole_coupling_size_MHz": 3.15, "highest_NQR_line_MHz": 3.13}, "N4": {"Vzz_1e21_V_per_m2": -6.9, "asymmetry": 0.44, "isotope": "14N", "quadrupole_coupling_size_MHz": 3.41, "highest_NQR_line_MHz": 2.93}, "Cl": {"Vzz_1e21_V_per_m2": 34.1, "asymmetry": 0.13, "Vzz_axis": "towards a neighbouring C", "isotope": "35Cl", "quadrupole_coupling_size_MHz": 67.4, "highest_NQR_line_MHz": 33.8}}}, "structure": {"cell": {"a": 12.702, "b": 7.639, "c": 11.716, "beta": 102.71}, "sites": [["C", "4a", 0, 0.0071, 0], ["C", "4a", 0.004, 0.1144, 0.5908], ["C", "4a", 0.0471, 0.0352, 0.4064], ["C", "4a", 0.0552, 0.2738, 0.5884], ["C", "4a", 0.0965, 0.1971, 0.4067], ["C", "4a", 0.103, 0.3177, 0.4962], ["C", "4a", 0.2454, 0.1933, 0.0608], ["C", "4a", 0.2573, 0.3352, 0.8684], ["C", "4a", 0.3173, 0.2808, 0.7759], ["C", "4a", 0.3383, 0.0674, 0.9157], ["C", "4a", 0.4313, 0.1944, 0.4347], ["H", "4a", 0.0447, 0.0563, 0.8359], ["H", "4a", 0.0557, 0.3673, 0.6581], ["H", "4a", 0.1425, 0.4424, 0.4937], ["H", "4a", 0.1644, 0.2481, 0.048], ["H", "4a", 0.171, 0.3523, 0.8309], ["H", "4a", 0.2442, 0.0596, 0.0924], ["H", "4a", 0.2894, 0.4594, 0.908], ["H", "4a", 0.301, 0.2722, 0.1254], ["H", "4a", 0.4067, 0.0434, 0.7699], ["H", "4a", 0.4092, 0.3264, 0.5769], ["H", "4a", 0.4651, 0.417, 0.1617], ["O", "4a", 0.3276, 0.3653, 0.691], ["O", "4a", 0.4699, 0.1833, 0.3463], ["N", "4a", 0.2771, 0.1914, 0.95], ["N", "4a", 0.3582, 0.1183, 0.8083], ["N", "4a", 0.3698, 0.0724, 0.4765], ["N", "4a", 0.4464, 0.3367, 0.5083], ["Cl", "4a", 0.1487, 0.2517, 0.2857]], "relaxed_in": "r²SCAN+rVV10", "starting_structure": "a measured one from the Crystallography Open Database"}, "ground_state": {"method": "r²SCAN+rVV10", "program": "dft", "energy_above_hull_meV_per_atom": 218, "magnetic_order": "none"}, "notes_on_the_results": {"notes": ["Among the atoms of Cl, Vzz lies along 2 different directions.", "By Löwdin's projections, Cl's p orbital along the axis of Vzz holds 1.28 electrons, and the two across it 1.94 each on average. These counts move charge from anions to cations, so they compare only between sites with like neighbours, and to about 0.03 electron. In our tests such counts followed large changes of a gradient, but not always those of about 10%.", "Where the asymmetry is near 1, Vzz's sign and axis say little."]}, "run_times": {"this_property": ["r²SCAN+rVV10 single point with electric field gradients (58 atoms, 75 k-points): 22 s on 16 vCPUs (AMD EPYC).", "r²SCAN+rVV10 single point (58 atoms, 75 k-points): 32 s on 16 vCPUs (AMD EPYC).", "Together these used 14 vCPU-minutes."]}}